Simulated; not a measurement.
{"formula": "Ta4Pd3Te16", "space_group": "C2/m", "property": "Bader charges", "method": {"name": "r²SCAN+rVV10, with Bader's analysis of the density", "program": "our DFT code", "known_error": "In our tests on over 100 crystals, our DFT code's and VASP's mean charges of an element differed by 0.01 e in the median, and by about 0.3 e at most, in perchlorates, where our DFT code's match a calculation with all the electrons."}, "notes": ["Sites are numbered by element in the order of the structure's list, and are given only where an element's atoms differ by 0.05 e or more.", "A Bader charge is not an oxidation state: in a salt it's usually smaller, and in an alloy it also counts how the atoms share the space.", "Our own script averages the atoms' charges, and gives any maximum of the density on a bond between two like atoms of a non-metal or metalloid to those atoms.", "Electrons between the atoms, as in an electride, count as an atom's unless the density has a maximum there.", "The values leave out spin–orbit coupling."], "values": {"mean_charges_e": {"Pd": -0.24, "Ta": 1.4, "Te": -0.3}, "charges_of_unlike_sites_e": {"Pd1": -0.19, "Pd2": -0.27, "Te1": -0.4, "Te2": -0.45, "Te3": -0.35, "Te4": -0.32, "Te5": -0.24, "Te6": -0.56, "Te7": -0.02, "Te8": -0.11}, "mean_basin_volumes_Å3": {"Pd": 18.0, "Ta": 15.0, "Te": 32.0}}, "structure": {"cell": {"a": 21.53, "b": 3.769, "c": 17.814, "beta": 119.92}, "sites": [["Pd", "2a", 0, 0, 0], ["Pd", "4i", 0.1698, 0, 0.6938], ["Ta", "4i", 0.2918, 0, 0.4173], ["Ta", "4i", 0.4172, 0, 0.1496], ["Te", "4i", 0.0193, 0, 0.2657], ["Te", "4i", 0.0998, 0, 0.5167], ["Te", "4i", 0.1228, 0, 0.9858], ["Te", "4i", 0.1881, 0, 0.8678], ["Te", "4i", 0.2249, 0, 0.2457], ["Te", "4i", 0.3097, 0, 0.5912], ["Te", "4i", 0.4255, 0, 0.3174], ["Te", "4i", 0.4584, 0, 0.8774]], "relaxed_in": "r²SCAN+rVV10", "starting_structure": "a measured one from the Crystallography Open Database"}, "ground_state": {"method": "r²SCAN+rVV10", "program": "our DFT code", "energy_above_hull_meV_per_atom": 0, "magnetic_order": "none"}, "run_times": {"this_property": ["Our DFT code, r²SCAN+rVV10 single point with Bader charges (23 atoms, 180 k-points): 89 s on 16 vCPUs (AMD EPYC)."]}}